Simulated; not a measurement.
{"formula": "ZnIn2SnSb4", "space_group": "I-42m", "property": "surface energy and band edges", "of": {"face": "(1 0 1)", "terminations": ["Zn, with Sb at 0.67 Å beneath it as cut", "Sb, with In at 0.76 Å beneath it as cut"]}, "method": {"name": "r²SCAN+rVV10 on a slab", "program": "dft"}, "notes": ["The cut breaks 4.4 In–Sb (2.81 Å) and 4.4 Zn–Sb (2.64 Å) bonds per nm², for the two new faces together.", "The slab's two sides differ, so its energy and stress are their means, and any pair of numbers is in the order of the terminations.", "The slab is bare and stoichiometric. A learned potential (PET-OMat) chose its cut.", "The values leave out spin–orbit coupling.", "The remaining notes are on the crystal's structure and ground state.", "With spin–orbit coupling a gap in r²SCAN+rVV10 is usually too narrow, so it needn't be nearer the real one than the gap without."], "caution": "Some of these results are doubtful; see the notes after them.", "values": {"mean_surface_energy_J_per_m2": null, "ionisation_energy_eV": null, "electron_affinity_eV": null}, "structure": {"cell": {"a": 6.397, "c": 12.844}, "sites": [["Zn", "2a", 0, 0, 0], ["In", "4d", 0, 0.5, 0.25], ["Sn", "2b", 0, 0, 0.5], ["Sb", "8i", 0.2374, 0.2374, 0.12]], "relaxed_in": "r²SCAN+rVV10", "starting_structure": "a calculated one, made by putting other elements into a structure from the Materials Project or the Crystallography Open Database and relaxing it with the learned potential PET-OMat", "slab": {"atoms": 32, "thickness_A": 22.9, "surface_cell": {"a": 6.4, "b": 7.86, "gamma": 114.0}}}, "ground_state": {"method": "r²SCAN+rVV10", "program": "dft", "energy_above_hull_meV_per_atom": 5, "magnetic_order": "none"}, "notes_on_the_results": {"notes": ["As cut, the slab seems to have an electric field inside, from a polar cut or from charge that passes between its sides, and it wasn't relaxed. Another termination of this face needn't have one. Such a field tilts a slab's levels, and makes its energy depend on its thickness. So its figures are unreliable, and none is given as a value.", "The remaining notes are on the crystal's structure and ground state.", "In r²SCAN+rVV10, a gap as narrow as this crystal's is often half the real one, or less."], "on_the_method": {"known_error": "None applies, since it gives no value."}}, "run_times": {"this_property": ["The learned potential PET-OMat, first guess at the structure, which DFT may not use (8 atoms): 11 s on 4 vCPUs (AMD EPYC).", "The learned potential PET-OMat, screening and relaxations of candidate slabs, 3 runs (at most 128 atoms): from 56 s (1 face) to 4.3 min (13 faces) on 16 vCPUs, summing to 6.4 min.", "r²SCAN+rVV10 single point, 23 runs: from 15 s (24 atoms, 9 k-points, cell with vacuum) to 4.0 min (48 atoms, 45 k-points, cell with vacuum) on 16 vCPUs (AMD EPYC), summing to 22 min.", "r²SCAN+rVV10 single point, 6 runs: from 16 s (8 atoms, 150 k-points) to 44 s (16 atoms, 60 k-points) on 4 vCPUs, summing to 2.6 min.", "r²SCAN+rVV10 relaxation in a fixed cell, 8 runs (cell with vacuum): from 17 s (16 atoms, 16 k-points, 5 steps) to 3.2 min (64 atoms, 8 k-points, 8 steps) on 16 vCPUs (AMD EPYC), summing to 9.9 min.", "r²SCAN+rVV10 single point with band energies, 4 runs (cell with vacuum): from 27 s (24 atoms, 25 k-points, bands at 16 k-points) to 2.9 min (64 atoms, 10 k-points, bands at 14 k-points) on 16 vCPUs (AMD EPYC), summing to 6.7 min.", "r²SCAN+rVV10 single point with band energies (8 atoms, 75 k-points, bands at 1 k-point): 10 s on 4 vCPUs (AMD EPYC).", "HSE06 single point with band energies, 2 runs (8 atoms, 75 k-points): 35 s (bands at 3 k-points) and 43 s (bands at 1 k-point) on 16 vCPUs.", "HSE06 single point, 3 runs (cell with vacuum): from 3.4 min (16 atoms, 9 k-points) to 32 min (32 atoms, 6 k-points) on 16 vCPUs (AMD EPYC), summing to 44 min.", "HSE06 single point (48 atoms, 6 k-points, cell with vacuum): 2.8 h on 32 vCPUs (AMD EPYC).", "Together these used 115 vCPU-hours.", "These runs were for 6 cuts of its faces together."]}}